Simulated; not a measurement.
{"formula": "RbMgPO4", "space_group": "Pnma", "property": "refractive index and optical absorption", "method": {"name": "r²SCAN by independent particles, moved to HSE06's gap, without excitons, local fields, phonons or spin–orbit coupling", "program": "dft", "known_error": "In our tests on 54 crystals with direct gaps over 1.2 eV, it missed the refractive index measured below the gap by 3% on average, while Abbe numbers were about a quarter too high, and absorption near the edge was often only half the measured."}, "notes": ["The remaining notes are on the crystal's structure and ground state.", "A real form can lie above another if it is made at high pressure or temperature. DFT can also misrank two forms, as r²SCAN puts rutile above anatase, and hcp Co above bcc.", "The gap in r²SCAN is typically 20 to 30% too narrow, by our tests."], "caution": "The crystal's structure or ground state is in some doubt; see the notes after the results.", "values": {"refractive_index_at_long_wavelengths": 1.5, "electronic_permittivity": 2.26, "refractive_index_at_589_nm": 1.51, "refractive_index_at_589_nm_by_polarisation": {"along a": 1.52, "along b": 1.51, "along c": 1.51}, "birefringence_at_long_wavelengths": 0.006, "birefringence_at_589_nm": 0.006, "abbe_number": 76, "onset_of_direct_absorption_at_1_per_μm_eV": 7.6, "onset_above_band_gap_eV": 1.6, "onset_of_direct_absorption_at_10_per_μm_eV": 8.11, "direct_absorption_at_589_nm_per_μm": 0, "efficiency_of_an_ideal_solar_cell_0.5_μm_thick_by_direct_absorption_percent": 0.0}, "structure": {"cell": {"a": 8.652, "b": 5.536, "c": 9.628}, "sites": [["Rb", "4c", 0.0269, 0.25, 0.1825], ["Mg", "4c", 0.33, 0.25, 0.8971], ["P", "4c", 0.2232, 0.25, 0.56], ["O", "4c", 0.0487, 0.25, 0.5812], ["O", "4c", 0.3091, 0.25, 0.6992], ["O", "8d", 0.2262, 0.5247, -0.023]], "relaxed_in": "r²SCAN", "starting_structure": "a calculated one from the Materials Project"}, "ground_state": {"method": "r²SCAN", "program": "dft", "energy_above_hull_meV_per_atom": 13, "magnetic_order": "none"}, "notes_on_the_results": {"notes": ["Every transition is moved up by 1.06 eV, which makes the least direct gap 6.00 eV, as in HSE06. That is also its band gap.", "The transition across r²SCAN's least direct gap, at Γ, is forbidden or nearly so: its Kane energy 2|p|²/m is under 0.01 eV. The first transition at that point whose mean Kane energy is 1 eV or more lies 1.66 eV higher.", "Direct absorption that is under 1 per μm, but can still matter in a thick piece, begins at the least direct gap of 6.00 eV.", "Some polarisation reaches 1 per μm at 7.48 eV, and at 7.70 eV all of them do, a spread of 0.22 eV. By axis, it is first reached at 7.70 eV along a, 7.48 eV along b and 7.53 eV along c.", "Up to 13 eV, the mean ε₂, smoothed, has a peak of 2.0 at 10.7 eV.", "The onsets share the error of HSE06's gap. In our tests on crystals other than halides to which it gave 4 to 6 eV, HSE06 missed 14 measured band gaps by 0.4 eV on average, nearly always too narrow, and 28 edges of absorption by as much, either way.", "The remaining notes are on the crystal's structure and ground state.", "The crystal's relaxation moved far from the starting structure.", "The crystal lies 13 meV per atom above another structure of this formula, one from the Materials Project in space group Pna2_1."]}, "run_times": {"this_property": ["HSE06 single point with band energies (28 atoms, 18 k-points, bands at 6 k-points): 35 s on 16 vCPUs (AMD EPYC).", "r²SCAN single point with independent-particle optics, 2 runs (28 atoms, 54 k-points): 40 s (1 k-point for the optics, 57 empty bands) and 12 min (94 empty bands) on 4 vCPUs (AMD EPYC).", "Together these used 59 vCPU-minutes."]}}